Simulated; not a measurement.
{"material": "amorphous Al₂O₃", "defect": "Li in place of Al", "method": "These results are calculated by density functional theory, in the hybrid HSE06 unless a key names another functional. The film is modelled by 6 periodic cells, with no surface, which were chosen from 8 for a low energy and a wide gap. First the learned potential PET-MAD-S 1.6 quenched them from the melt at about 60 K/ps, with springs to keep hot anions from pairing. r²SCAN then aged each by keeping whichever of over 100 local disturbances lowered it, and r²SCAN+rVV10 relaxed it to zero stress. Plain r²SCAN then relaxed its atoms once more. Each site is a random Al atom of a cell. The film only relaxes about the defect, and isn't melted or annealed with it, so an impurity that was there during growth may be bonded otherwise. Our plane-wave PAW DFT code relaxed each charge at fixed volume and spin, first in r²SCAN (500 eV) from distorted starts and from the neighbouring charges' structures, and then in HSE06 (450 eV) from the best of those, at the k-point (¼, ¼, ¼), with Γ too for the band edges. Spin–orbit coupling and zero-point motion are left out. Charged cells have Kumagai and Oba's correction, and vertical levels that of Gake et al., both in our own code, with the film's dielectric constants from perturbation theory in r²SCAN, at Γ in one to three of its cells.", "known_error": "In our tests, mostly on vacancies, H and main-group guests in oxides and nitrides, a site's thermodynamic level in HSE06 moved by 0.05 eV in VASP at the same structures (root mean square), by 0.2 in a cell four times as large, and by 0.2 with 60% more starts, which moved a mean of six sites by 0.1. Most hardly moved, and a few by 1 eV or more. Those starts moved HSE06's vertical levels by 0.4 eV, and formation energies in both HSE06 and r²SCAN by 0.2, apart from two sites in Si₃N₄. Where we compared them, HSE06's gaps of such cells lay from about 1.5 eV under measured ones (SiO₂ and AlN) to about 1 over (Nb₂O₅), so whether a level near an edge is in a real film's gap isn't settled.", "check_against_measurements": "In HSE06, eleven vertical levels in amorphous oxides were 0.9 eV from measured absorption, photoemission and detrapping energies (root mean square), which misses our bar of 0.6, though an absorption also has the attraction that these leave out. The error in a change was 1.2 eV, against 2.1 for predicting none. HSE06's thermodynamic levels in two silicate glasses failed against redox potentials in melts: under 80% of pairs were in order, and changes were worse than predicting none. A melt compensates each charge and these cells don't, and the errors follow the defect's charge, by about 1 eV for each unit.", "definitions": "A level is the Fermi level at which two relaxed charges are equal in energy, whatever barrier lies between them. A vertical level keeps the atoms of its first charge, and has no attraction between electron and hole. Each method's edges are its own highest filled and lowest empty levels of the same cell with nothing added. They can be tail states, and they and the film's own traps can lie on the miscoordinated atoms that a fast quench leaves. U is the level at which a charge gains an electron less that at which it loses one. It is given only at sites where every carrier is on or beside the defect, and the spin on the Li changes in both steps with no bond between anions made or broken, so its mean needn't be the difference of the mean levels. A carrier counts as spread if under about half of it lies in a sphere of 15 atoms' volume. So small a cell can't hold a shallow, hydrogen-like state. A state with no unpaired electron is spin-restricted. Each method has its own state of each charge, which is the lowest that it found, except that one with a spread carrier has to be 0.7 eV lower to count, and one with a carrier trapped elsewhere 0.5 eV. Charges that weren't tried can be lower, as the film itself can trap further carriers. A bond is any contact within 0.45 Å of the covalent radii's sum that no third atom bridges at over 80°. Formation energies have the Fermi level at the method's own valence edge, and exchange atoms with bcc Li and fcc Al. They leave out what the glass itself gained, where undoing the defect shows a gain. If the Li held all the change, its formal valence would be the charge plus 3. An atom's spin or share is that in its Voronoi cell.", "charges_tried": ["0", "−1", "−2"], "site": "3 of 6", "place_angstrom": [8.14, 10.13, 8.16], "bonds_of_the_Al_that_was_there_in_r2scan": "O at 1.77, O at 1.81, O at 1.89, O at 1.89, O at 1.90 Å", "the_host_cells_atoms_by_number_of_bonds_in_r2scan": {"Al": {"4": 24, "5": 19, "6": 1}, "O": {"2": 4, "3": 59, "4": 3}}, "structure_before_relaxing_made_from_the_r2scan_host": {"lattice_angstrom": [[10.36, -0.039, 0.271], [-0.034, 10.699, -0.003], [0.277, 0.0, 10.578]], "positions_angstrom": {"Al1": [6.64, 3.49, 2.89], "Al2": [4.87, 0.6, 7.61], "Al3": [2.27, 4.06, 1.76], "Al4": [3.29, 3.56, 9.6], "Al5": [0.26, 8.84, 6.88], "Al6": [3.86, 2.22, 3.16], "Al7": [3.17, 7.87, 3.93], "Al8": [5.97, -0.2, 2.23], "Al9": [10.06, 8.43, 10.14], "Al10": [8.07, 2.17, 9.55], "Al11": [4.71, -0.04, 4.65], "Al12": [0.46, 6.26, 5.13], "Al13": [3.46, 5.35, 4.43], "Al14": [5.37, 5.02, 0.51], "Al15": [1.55, 4.8, 7.58], "Al16": [7.13, 4.72, 5.48], "Al17": [10.1, 0.79, 10.67], "Al18": [1.89, 7.46, 0.78], "Al19": [8.29, 7.27, 4.02], "Al20": [7.85, 9.95, 4.78], "Al21": [5.95, 6.98, 3.01], "Al22": [2.87, 0.37, 9.79], "Al23": [0.23, 5.87, 2.11], "Al24": [1.54, 1.74, 7.71], "Al25": [4.91, 2.13, 0.48], "Al26": [2.73, 7.64, 8.69], "Al27": [7.89, 6.03, 0.9], "Al28": [6.01, 8.45, 6.64], "Al29": [8.56, 1.35, 2.71], "Al30": [9.77, 3.57, 4.16], "Al31": [2.48, 9.98, 6.29], "Al32": [5.62, 10.11, 9.77], "Al33": [0.95, 1.42, 2.79], "Al34": [4.57, 7.96, 0.97], "Al35": [2.71, 10.08, 2.18], "Al36": [9.54, 3.67, 7.27], "Al37": [4.51, 5.61, 7.4], "Al38": [10.14, 9.27, 2.44], "Al39": [4.81, 3.06, 5.75], "Al40": [7.15, 7.49, 9.43], "Al41": [9.93, 0.85, 5.75], "Al42": [10.46, 4.06, 10.46], "Al43": [6.22, 3.58, 8.28], "O44": [9.73, 6.1, 3.99], "O45": [8.01, 3.18, 8.09], "O46": [0.76, 10.31, 5.93], "O47": [9.71, 9.16, 8.56], "O48": [5.12, 10.07, 6.33], "O49": [7.03, 6.0, 4.34], "O50": [5.39, 2.39, 2.24], "O51": [5.5, 8.72, 2.36], "O52": [8.98, 8.91, 3.73], "O53": [2.1, 6.56, 4.51], "O54": [1.24, 0.91, 9.28], "O55": [1.8, 3.81, 10.6], "O56": [6.08, 3.57, 4.6], "O57": [1.96, 5.85, 1.54], "O58": [8.75, 4.0, 5.64], "O59": [3.99, 3.88, 0.65], "O60": [2.33, 10.07, 0.54], "O61": [8.89, 0.64, 4.27], "O62": [9.52, 5.29, 1.0], "O63": [4.83, 7.33, 7.3], "O64": [8.72, 0.54, 9.47], "O65": [9.81, 9.76, 0.74], "O66": [3.24, 9.4, 4.8], "O67": [7.5, 0.5, 1.72], "O68": [6.82, 5.84, 10.0], "O69": [4.52, 6.76, 4.11], "O70": [0.61, 4.18, 2.72], "O71": [6.48, 0.24, 8.48], "O72": [6.27, 4.9, 6.99], "O73": [6.35, -0.06, 4.04], "O74": [3.4, 4.04, 3.31], "O75": [10.36, 2.04, 7.15], "O76": [5.26, 6.37, 12.15], "O77": [8.5, 10.51, 6.46], "O78": [2.94, 0.8, 7.09], "O79": [3.82, 1.87, 9.85], "O80": [7.62, 7.09, 2.31], "O81": [2.41, 2.12, 2.14], "O82": [4.13, 1.72, 4.85], "O83": [1.13, 10.33, 2.92], "O84": [2.72, 6.01, 7.96], "O85": [10.08, 7.45, 6.29], "O86": [6.79, 4.61, 1.56], "O87": [3.88, 4.59, 5.97], "O88": [6.04, 8.53, 10.32], "O89": [5.19, 0.34, 0.63], "O90": [4.09, 0.24, 2.92], "O91": [7.08, 8.35, 5.21], "O92": [0.41, 2.14, 4.32], "O93": [2.04, 8.68, 7.39], "O94": [2.98, 8.29, 2.2], "O95": [10.09, 1.34, 1.84], "O96": [8.33, 3.04, 3.17], "O97": [6.45, 2.78, 9.97], "O98": [4.09, 10.17, 8.88], "O99": [7.21, 8.49, 7.98], "O100": [10.36, 4.52, 8.72], "O101": [8.67, 7.4, 10.3], "O102": [3.35, 7.56, -0.3], "O103": [0.7, 4.76, 6.04], "O104": [5.34, 2.32, 7.24], "O105": [2.33, 3.29, 8.04], "O106": [1.25, 7.65, 9.76], "O107": [4.68, 4.48, 8.83], "O108": [9.48, 2.62, 10.47], "O109": [10.73, 7.66, 2.03], "Li110": [8.14, 10.13, 8.16]}}, "gap_in_hse06_ev": 5.53, "gap_in_r2scan_ev": 4.41, "levels": [{"charges": "0/−1", "above_valence_edge_in_hse06_ev": 2.01, "below_conduction_edge_in_hse06_ev": 3.52, "above_valence_edge_in_r2scan_ev": 0.83, "notes_on_hse06": ["Here the spin changes on the atoms beside the Li, and hardly on the Li itself."]}, {"charges": "−1/−2", "above_valence_edge_in_hse06_ev": 1.73, "below_conduction_edge_in_hse06_ev": 3.8, "above_valence_edge_in_r2scan_ev": 1.01, "notes_on_hse06": ["Here the spin changes on the atoms beside the Li, and hardly on the Li itself."]}, {"charges": "0/−2", "above_valence_edge_in_hse06_ev": 1.87, "below_conduction_edge_in_hse06_ev": 3.66, "above_valence_edge_in_r2scan_ev": 0.92}], "vertical_levels": [{"from_charge": "−1", "to_charge": "−2", "above_valence_edge_in_hse06_ev": 4.09, "below_conduction_edge_in_hse06_ev": 1.43}, {"from_charge": "−2", "to_charge": "−1", "above_valence_edge_in_hse06_ev": 0.54, "below_conduction_edge_in_hse06_ev": 4.98}], "states_in_hse06": [{"charge": "0", "unpaired_electrons": 0, "carriers": "on or beside the defect", "lowest_of_the_charges_tried_at_fermi_levels": "below 1.87 eV", "formation_energy_in_r2scan_ev": 6.5, "bonds_of_the_added_Li": "O at 1.80, O at 1.84, O at 1.88, O at 1.91 Å", "new_bonds_between_anions": ["O47–O64 at 1.45 Å"], "other_minima": [{"uncorrected_energy_over_this_in_hse06_ev": -0.28, "unpaired_electrons": 0, "carriers": "some trapped elsewhere in the film"}], "unpaired_electrons_tried_in_either_method": [0, 2], "starts": {"HSE06": 3, "r²SCAN": 16}, "largest_force_ev_per_angstrom": 0.03, "relaxed_positions_of_atoms_that_moved_over_0.15_angstrom": {"Al2": [4.74, 0.71, 7.52], "Al5": [-0.38, 9.16, 6.64], "Al9": [10.16, 8.35, 10.28], "Al10": [7.83, 2.09, 9.48], "Al17": [10.27, 0.66, 10.62], "Al22": [3.04, 0.37, 9.78], "Al31": [2.42, 9.88, 6.39], "Al32": [5.87, 10.3, 9.85], "Al42": [10.37, 3.86, 10.48], "O47": [10.02, 9.35, 8.74], "O48": [5.34, 10.19, 6.39], "O54": [1.4, 0.92, 9.3], "O64": [9.37, -0.13, 9.14], "O66": [3.34, 9.37, 4.93], "O71": [6.93, 0.67, 8.97], "O77": [8.71, 10.26, 6.33], "O93": [2.28, 8.78, 7.64], "O97": [6.4, 3.02, 10.07], "O98": [4.4, 10.36, 8.89], "O106": [1.27, 7.49, 9.86], "O108": [9.39, 2.29, 10.26], "Li110": [7.89, 10.24, 7.98]}}, {"charge": "−1", "unpaired_electrons": 1, "carriers": "on or beside the defect", "formation_energy_in_r2scan_ev": 7.33, "correction_included_in_hse06_ev": 0.31, "bonds_of_the_added_Li": "O at 1.89, O at 1.90, O at 1.96, O at 1.97 Å", "atoms_with_most_spin": [{"atom": "O64", "spin": 0.54, "from_the_added_atom_angstrom": 2.5, "bonds": "Al at 1.82, Al at 1.88 Å"}, {"atom": "O67", "spin": 0.39, "from_the_added_atom_angstrom": 4.5, "bonds": "Al at 1.71, Al at 1.80 Å"}], "other_minima": [{"uncorrected_energy_over_this_in_hse06_ev": 0.08, "unpaired_electrons": 1, "carriers": "some trapped elsewhere in the film"}], "unpaired_electrons_tried_in_either_method": [1], "starts": {"HSE06": 4, "r²SCAN": 12}, "largest_force_ev_per_angstrom": 0.025, "relaxed_positions_of_atoms_that_moved_over_0.15_angstrom": {"Al2": [5.02, 0.63, 7.64], "Al5": [-0.34, 9.12, 6.65], "Al10": [7.82, 1.89, 9.53], "Al22": [2.96, 0.32, 9.65], "Al26": [2.61, 7.54, 8.75], "Al30": [9.82, 3.69, 4.25], "Al31": [2.44, 9.88, 6.41], "Al32": [5.89, 10.23, 9.81], "Al36": [9.39, 3.49, 7.37], "Al42": [10.4, 3.96, 10.37], "O45": [7.88, 3.01, 8.11], "O47": [9.78, 9.31, 8.61], "O48": [5.3, 10.13, 6.35], "O60": [2.47, 10.09, 0.47], "O63": [4.81, 7.26, 7.05], "O64": [8.34, 0.33, 10.32], "O65": [9.96, 9.72, 0.78], "O71": [6.66, 0.59, 8.59], "O77": [8.71, 10.21, 6.32], "O93": [2.2, 8.68, 7.56], "O98": [4.36, 10.25, 8.91], "O99": [7.15, 8.36, 7.93], "O103": [0.83, 4.81, 5.87], "O108": [9.47, 2.46, 10.19], "Li110": [8.04, 10.02, 8.08]}}, {"charge": "−2", "unpaired_electrons": 0, "lowest_of_the_charges_tried_at_fermi_levels": "above 1.87 eV", "formation_energy_in_r2scan_ev": 8.34, "correction_included_in_hse06_ev": 1.05, "bonds_of_the_added_Li": "O at 1.82, O at 1.97, O at 1.98, O at 2.09, O at 2.14 Å", "unpaired_electrons_tried_in_either_method": [0], "starts": {"HSE06": 2, "r²SCAN": 9}, "largest_force_ev_per_angstrom": 0.014, "relaxed_positions_of_atoms_that_moved_over_0.15_angstrom": {"Al5": [-0.5, 9.02, 6.45], "Al10": [7.88, 1.8, 9.46], "Al19": [8.42, 7.26, 4.18], "Al21": [6.04, 7.08, 3.09], "Al26": [2.66, 7.53, 8.77], "Al31": [2.37, 9.82, 6.38], "Al36": [9.42, 3.44, 7.35], "Al42": [10.38, 3.96, 10.39], "O44": [9.78, 5.79, 3.93], "O45": [7.9, 2.93, 8.05], "O46": [0.74, 10.19, 5.8], "O47": [9.88, 8.87, 8.39], "O49": [7.15, 5.98, 4.47], "O63": [4.85, 7.21, 7.08], "O64": [8.72, 0.3, 9.63], "O70": [0.63, 4.02, 2.56], "O71": [6.48, 0.54, 8.62], "O77": [8.64, 10.22, 6.29], "O84": [2.72, 5.89, 8.06], "O85": [9.73, 7.49, 5.77], "O91": [6.98, 8.36, 5.05], "O93": [2.28, 8.55, 7.47], "O99": [7.15, 8.34, 7.92], "O100": [10.31, 4.42, 8.61], "O103": [0.85, 4.87, 5.94], "O106": [1.25, 7.55, 9.88], "O108": [9.4, 2.53, 10.31], "O109": [10.77, 7.59, 2.16]}}]}